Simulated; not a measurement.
{"formula": "BiPO4", "space_group": "P3_121", "property": "spin–orbit splittings at the band edges", "method": {"name": "r²SCAN with spin–orbit coupling", "program": "dft", "known_error": "In our tests on 11 semiconductors with no atom heavier than tellurium, r²SCAN's split-off energies were typically 5% under the measured ones (in Carrier and Wei, arXiv:cond-mat/0403409), while its gaps are usually too narrow, and its spin splittings have had only one test against measurement (Sakano et al., arXiv:1205.3005)."}, "notes": ["The bands, and so the gap, were made self-consistent with spin–orbit coupling, with no atom moved.", "Coordinates of k are in the reciprocal axes of the conventional cell.", "The remaining notes are on the crystal's structure and ground state.", "A real form can lie above another if it is made at high pressure or temperature. DFT can also misrank two forms, as r²SCAN puts rutile above anatase, and hcp Co above bcc.", "With spin–orbit coupling a gap in r²SCAN is usually too narrow, so it needn't be nearer the real one than the gap without."], "caution": "The crystal's structure or ground state is in some doubt; see the notes after the results.", "values": {"r²SCAN_gap_without_the_coupling_eV": 4.94, "r²SCAN_gap_with_the_coupling_eV": 4.1, "valence_top_at": "near k = (0.48, 0, 0.5)", "conduction_bottom_at": "H", "valence_spin_splitting_meV": 4, "valence_spin_splitting_coefficient_α_eV_Å": 0.12, "conduction_spin_splitting_meV": 0}, "measured": ["Measured on BiPO4 (P21/c): band gap 3.92 eV (powder, diffuse reflectance).", "Measured on BiPO4 (phase not stated): band gap 4.2 eV (approximate value)."], "structure": {"cell": {"a": 7.004, "c": 6.473}, "sites": [["Bi", "3a", 0.4847, 0, "1/3"], ["P", "3b", 0.4388, 0, "5/6"], ["O", "6c", 0.1231, 0.6237, 0.3268], ["O", "6c", 0.158, 0.3931, 0.0382]], "relaxed_in": "r²SCAN", "starting_structure": "a calculated one from the Materials Project"}, "ground_state": {"method": "r²SCAN", "program": "dft", "energy_above_hull_meV_per_atom": 10, "magnetic_order": "none"}, "notes_on_the_results": {"notes": ["Without the coupling, the valence edge at L has three levels within 215 meV. With it, the second pair of levels there lies 167 meV lower than the first, and the third 216 meV lower. The closest fit to one threefold level has a split-off energy of under 1 meV. That doesn't count as a value, since unrelated levels can fit so small an energy by chance.", "Without the coupling, the conduction edge isn't a threefold level that lies clear of the other bands, so it gets no split-off energy.", "Spins at the valence edge: the band's two branches lie 4.5 meV apart. The edge lies 0.022 Å⁻¹ from L, where time reversal makes them meet, and 1.2 meV higher than the band there. Near L they part by 2αk, with a linear coefficient α of 0.12 eV Å roughly along [2 1 1], 0.05 roughly along [2 1 −3], and next to nothing at right angles to both. The spins mix Rashba's pattern with a radial one. Their component along any one axis makes up at most 84% of their squared length, with each direction of k weighted by its splitting squared. The points that are equivalent to it, or nearly, have other axes, and over them all the share is 38%. Rashba's pattern makes up 63% of the spins' squared length, with the same weights.", "Spins at the conduction edge: the band's two branches lie within 1 meV of each other. The edge is a valley away from the k-points at which time reversal makes them meet, so it has no linear coefficient. Of such points the band comes nearest to the edge at L, 49 meV higher, near which its branches part by 2αk, with α of 0.19 eV Å roughly along [2 1 −2], 0.12 along [0 1 0], and next to nothing at right angles to both.", "The remaining notes are on the crystal's structure and ground state.", "The crystal lies 10 meV per atom above another structure of this formula, one from the Materials Project in space group P2_1/c.", "Without spin–orbit coupling, a wide gap in r²SCAN of an oxide of Bi is typically within about 10% of the measured edge of absorption."]}, "run_times": {"this_property": ["r²SCAN+SOC single point with band energies (18 atoms, 48 k-points, with a search for the band edges over many further k-points): 43 s on 16 vCPUs (AMD EPYC)."]}}